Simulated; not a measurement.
{"formula": "LaCrAs2", "space_group": "R-3m", "property": "orbital make-up of the electronic states", "method": {"name": "r²SCAN, with Löwdin's projections of the states", "program": "our DFT code", "known_error": "In our tests on 61 crystals, our DFT code and VASP agreed within 0.05 eV on a centre and 1 point on a share nine times in ten, but another choice of orbitals often changes a share by 10 to 60% of itself, and typically moves a centre by 0.1 eV, or by 0.3 for an early metal's d and 0.7 for a metal's p."}, "notes": ["Our DFT code projects the states on free atoms' orbitals, made orthogonal by Löwdin's method, and our own script averages over energy, so counts and shares are approximate.", "A shell's centre is the mean energy of the middle 80% of its filled states, over all its element's atoms, and its marks are the means around their 10% and 90% points. Its count includes its share of the bonds, so a formally empty shell has one too.", "Energies are from the Fermi level, and states are counted down to −12 eV, or −17 for La 5d, Cr 3d, As 4s and As 4p. A shell may have gaps between its marks, so its centre is a mean and needn't be a level. Weight in a distant band can pull a mark far out, and the centre too.", "Densities of states are of both spins, and are converged to about 5%, except beside narrow peaks and in dips. Those at the Fermi level are averaged over about 0.1 eV, so beside a steep edge they take in its tail.", "The rest of the states lies in shells that aren't named, such as most elements' outer s, or in no orbital, as between the atoms. Most metals' empty p shells aren't projected on, so their neighbours' counts and shares take in part of that weight.", "The d shell of La is wide enough to take in part of the neighbours' states, so its weight in the filled states and at the Fermi level can be too high.", "The f shell of La is empty in the free atom, so its count is mixed in from other states, and its weight in the filled states and at the Fermi level depends much on the projection.", "The remaining notes are on the crystal's structure and ground state.", "r²SCAN puts the magnetic metals Cr, Fe and Co too low in energy beside many of their compounds, so one that has been made can seem unstable, most of all where that element is among its competing phases.", "r²SCAN can give a metal moments that are too large, or that the real one lacks, and can choose the wrong order."], "structure": {"cell": {"a": 4.074, "c": 18.558}, "sites": [["La", "3a", 0, 0, 0], ["Cr", "3b", 0, 0, 0.5], ["As", "6c", 0, 0, 0.232]], "relaxed_in": "r²SCAN", "starting_structure": "a calculated one from the Alexandria database"}, "values": {"filled_shells": {"La 5d": {"electrons_per_atom": 2.1, "centre_eV": null, "lower_mark_eV": null, "upper_mark_eV": -1.2}, "La 4f": {"electrons_per_atom": 0.2, "centre_eV": -1.9, "lower_mark_eV": -5.3, "upper_mark_eV": -0.7}, "Cr 3d": {"electrons_per_atom": 4.8, "centre_eV": -2.41, "lower_mark_eV": -4.3, "upper_mark_eV": -1.4}, "As 4s": {"electrons_per_atom": 1.5, "centre_eV": -10.84, "lower_mark_eV": -11.7, "upper_mark_eV": -9.1}, "As 4p": {"electrons_per_atom": 3.7, "centre_eV": -2.92, "lower_mark_eV": -4.6, "upper_mark_eV": -1.2}}, "states_at_the_fermi_level_per_eV_per_atom": 0.049, "mean_states_per_eV_per_atom_in_ranges_from_the_fermi_level": {"−1.5 to 0 eV": 0.39, "−0.3 to 0 eV": 0.033, "0 to 0.3 eV": 0.12, "0 to 1.5 eV": 0.58}, "shares_at_the_fermi_level_percent": {"La 5d": 42, "Cr 3d": 27, "As 4p": 18, "La 4f": 7, "As 4s": 2, "the rest": 5}, "states_at_the_fermi_level_per_eV_per_atom_of_its_element": {"La 5d": 0.082, "La 4f": 0.013, "Cr 3d": 0.053, "As 4s": 0.002, "As 4p": 0.018}}, "ground_state": {"method": "r²SCAN", "program": "our DFT code", "energy_above_hull_meV_per_atom": 89, "magnetic_order": "antiferromagnetic"}, "notes_on_the_results": {"notes": ["Part of La 5d lies far down, among the s bands, which pull its lower mark down to −9.7 eV, and can pull its centre too, which comes out at −3.26 eV, so neither is given as a value.", "Within 1.5 eV of the Fermi level the density of states, per eV and atom and averaged over about 0.1 eV, is highest (1.28) at +1.05 eV. It stays above half of that from +0.68 to +1.23 eV. Within 1.5 eV of the Fermi level it is lowest (0.029) at −0.10 eV."]}, "run_times": {"this_property": ["Our DFT code, r²SCAN single point with density of states (8 atoms, 10×10×10 k-mesh, 19×19×19 k-mesh for the density of states, spin-polarised): 98 s on 16 vCPUs (Intel Xeon)."]}}